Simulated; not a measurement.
{"formula": "VRu2P", "space_group": "Cmcm", "property": "altermagnetism and spin splitting", "method": {"name": "r²SCAN", "program": "dft", "known_error": "Its classing of a given order agreed with a second analysis for all 137 antiferromagnets in our tests, so it is as sure as the calculated order and structure."}, "notes": ["The remaining notes are on the crystal's structure and ground state.", "r²SCAN can give a metal moments that are too large, or that the real one lacks, and can choose the wrong order."], "structure": {"cell": {"a": 2.898, "b": 10.348, "c": 6.973}, "sites": [["V", "4c", 0, 0.0296, 0.25], ["Ru", "8f", 0, 0.3686, 0.0446], ["P", "4c", 0, 0.7461, 0.25]], "relaxed_in": "r²SCAN", "starting_structure": "a calculated one from the Alexandria database"}, "values": {"is_altermagnet": false, "largest_spin_moment_within_a_sphere_μB": 1.06}, "ground_state": {"method": "r²SCAN", "program": "dft", "energy_above_hull_meV_per_atom": 98, "magnetic_order": "antiferromagnetic"}, "notes_on_the_results": {"notes": ["In the calculated order, spins are parallel out to 2.90 Å, and opposed in all of the V–V pairs at 3.54 Å and in all at 4.57 Å. The real crystal's pattern can be another.", "It isn't an altermagnet, since a translation takes one spin's atoms to the other's, which makes the two spins' bands the same at every k-point. None of the orders that were searched is one."]}}